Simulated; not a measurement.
{"series": "Core levels after a step on β-Si₃N₄(0001) with 6.0 NH₂ and 6.0 NH per nm²: first SiCl₄ binds at N–H and loses Cl as HCl; and in this step HY replaces the grafted group's Cl with Y, releasing HCl", "what_changes": "the molecule HY", "about": "These values are gathered from the members' own records, and the series may have further members that aren't given here. A pair of members is compared in the methods that have both. The methods disagree on it if two put it in opposite orders, each by more than any stated margin, and it's otherwise too close to tell if one is within that margin. Signs are counted likewise. A percentage is null where the mean size is within the margin. Agreement between methods doesn't show that they're right.", "quantities": [{"quantity": "Si 2p3/2 binding energy from the clean face's vacuum level, in eV", "methods_and_checks": ["Plane-wave PAW DFT in VASP 6.6.1, as the difference of total energies with and without a core hole, corrected on a surface for the hole's periodic images. Each functional takes the same structure, which r²SCAN+rVV10 in our DFT code relaxed, mostly from a learned potential's proposal. Each element's binding energies are tied to one measured line, so the functionals' agreement on their size shows little, and it's their changes between members that test them. The runs have a frozen core, and on our test molecules r²SCAN's 2p shifts of Al, Si, P and S were on average 6 to 7% larger than all-electron PySCF's, by up to 0.6 eV, and some metals' were off by as large a share or more. A small shift whose initial- and final-state parts nearly cancel can be off by a larger one. A member with unlike atoms of an element gives the sort that its note names. Unless the quantity names an element, that atom can be of another element from one member to the next, as the one that binds comes first. Outside metals each face has its own zero, its vacuum level, so a change of binding energy between faces includes that of their potentials, and spectra wouldn't show it as it stands. Members can differ in their site and coverage, and their own records have the known errors."], "members": [{"member": "NH₃", "note": "2p3/2 of Si in Cl2H2NSi, bonded to N and 2 Cl, and to N of the surface; its sort is unchecked against measurements", "r²SCAN": 106.44, "HSE06": 106.5, "PBEsol": 106.25}, {"member": "N₂H₄", "note": "2p3/2 of Si in Cl2H3N2Si, bonded to N and 2 Cl, and to N of the surface; its own record has a doubt; its sort is unchecked against measurements", "r²SCAN": 106.72, "HSE06": 106.79, "PBEsol": 106.52}], "agreement": {"margin": 0.1, "all methods": {"on_each_member's_sign": {"agree": 2, "disagree": 0}, "on_each_pair's_order": {"agree": 1, "disagree": 0}}, "HSE06 against r²SCAN": {"on_each_member's_sign": {"agree": 2, "disagree": 0}, "on_each_pair's_order": {"agree": 1, "disagree": 0}, "mean_difference": 0.065, "mean_absolute_difference_as_percent_of_the_mean_size": 0.1, "mean_absolute_difference_in_changes_between_members_as_percent_of_their_mean_size": 3.6}, "PBEsol against r²SCAN": {"on_each_member's_sign": {"agree": 2, "disagree": 0}, "on_each_pair's_order": {"agree": 1, "disagree": 0}, "mean_difference": -0.195, "mean_absolute_difference_as_percent_of_the_mean_size": 0.2, "mean_absolute_difference_in_changes_between_members_as_percent_of_their_mean_size": 3.6}}}, {"quantity": "Cl 2p3/2 binding energy from the clean face's vacuum level, in eV", "methods_and_checks": ["Plane-wave PAW DFT in VASP 6.6.1, as the difference of total energies with and without a core hole, corrected on a surface for the hole's periodic images. Each functional takes the same structure, which r²SCAN+rVV10 in our DFT code relaxed, mostly from a learned potential's proposal. Each element's binding energies are tied to one measured line, so the functionals' agreement on their size shows little, and it's their changes between members that test them. The runs have a frozen core, and on our test molecules r²SCAN's 2p shifts of Al, Si, P and S were on average 6 to 7% larger than all-electron PySCF's, by up to 0.6 eV, and some metals' were off by as large a share or more. A small shift whose initial- and final-state parts nearly cancel can be off by a larger one. A member with unlike atoms of an element gives the sort that its note names. Unless the quantity names an element, that atom can be of another element from one member to the next, as the one that binds comes first. Outside metals each face has its own zero, its vacuum level, so a change of binding energy between faces includes that of their potentials, and spectra wouldn't show it as it stands. Members can differ in their site and coverage, and their own records have the known errors."], "members": [{"member": "NH₃", "note": "2p3/2 of Cl in Cl2H2NSi, bonded to Si; its sort is unchecked against measurements", "r²SCAN": 203.86, "HSE06": 203.85, "PBEsol": 203.82}, {"member": "N₂H₄", "note": "2p3/2 of Cl in Cl2H3N2Si, bonded to Si; its own record has a doubt; its sort is unchecked against measurements", "r²SCAN": 204.22, "HSE06": 204.21, "PBEsol": 204.17}], "agreement": {"margin": 0.1, "all methods": {"on_each_member's_sign": {"agree": 2, "disagree": 0}, "on_each_pair's_order": {"agree": 1, "disagree": 0}}, "HSE06 against r²SCAN": {"on_each_member's_sign": {"agree": 2, "disagree": 0}, "on_each_pair's_order": {"agree": 1, "disagree": 0}, "mean_difference": -0.01, "mean_absolute_difference_as_percent_of_the_mean_size": 0.0, "mean_absolute_difference_in_changes_between_members_as_percent_of_their_mean_size": 0.0}, "PBEsol against r²SCAN": {"on_each_member's_sign": {"agree": 2, "disagree": 0}, "on_each_pair's_order": {"agree": 1, "disagree": 0}, "mean_difference": -0.045, "mean_absolute_difference_as_percent_of_the_mean_size": 0.0, "mean_absolute_difference_in_changes_between_members_as_percent_of_their_mean_size": 2.8}}}, {"quantity": "N 1s binding energy from the clean face's vacuum level, in eV", "methods_and_checks": ["Plane-wave PAW DFT in VASP 6.6.1, as the difference of total energies with and without a core hole, corrected on a surface for the hole's periodic images. Each functional takes the same structure, which r²SCAN+rVV10 in our DFT code relaxed, mostly from a learned potential's proposal. Each element's binding energies are tied to one measured line, so the functionals' agreement on their size shows little, and it's their changes between members that test them. The runs have a frozen core, and on our test molecules r²SCAN's 2p shifts of Al, Si, P and S were on average 6 to 7% larger than all-electron PySCF's, by up to 0.6 eV, and some metals' were off by as large a share or more. A small shift whose initial- and final-state parts nearly cancel can be off by a larger one. A member with unlike atoms of an element gives the sort that its note names. Unless the quantity names an element, that atom can be of another element from one member to the next, as the one that binds comes first. Outside metals each face has its own zero, its vacuum level, so a change of binding energy between faces includes that of their potentials, and spectra wouldn't show it as it stands. Members can differ in their site and coverage, and their own records have the known errors."], "members": [{"member": "NH₃", "note": "1s of N in Cl2H2NSi, bonded to 2 H and Si; its sort is unchecked against measurements", "r²SCAN": 402.63, "HSE06": 402.64, "PBEsol": 402.61}, {"member": "N₂H₄", "note": "1s of N in Cl2H3N2Si, bonded to 2 H and N; its own record has a doubt; its sort is unchecked against measurements", "r²SCAN": 404.49, "HSE06": 404.51, "PBEsol": 404.46}], "agreement": {"margin": 0.1, "all methods": {"on_each_member's_sign": {"agree": 2, "disagree": 0}, "on_each_pair's_order": {"agree": 1, "disagree": 0}}, "HSE06 against r²SCAN": {"on_each_member's_sign": {"agree": 2, "disagree": 0}, "on_each_pair's_order": {"agree": 1, "disagree": 0}, "mean_difference": 0.015, "mean_absolute_difference_as_percent_of_the_mean_size": 0.0, "mean_absolute_difference_in_changes_between_members_as_percent_of_their_mean_size": 0.5}, "PBEsol against r²SCAN": {"on_each_member's_sign": {"agree": 2, "disagree": 0}, "on_each_pair's_order": {"agree": 1, "disagree": 0}, "mean_difference": -0.025, "mean_absolute_difference_as_percent_of_the_mean_size": 0.0, "mean_absolute_difference_in_changes_between_members_as_percent_of_their_mean_size": 0.5}}}, {"quantity": "shift from the substrate's own line, of a surface atom that the species has changed, in eV", "methods_and_checks": ["Plane-wave PAW DFT in VASP 6.6.1, as the difference of total energies with and without a core hole, corrected on a surface for the hole's periodic images. Each functional takes the same structure, which r²SCAN+rVV10 in our DFT code relaxed, mostly from a learned potential's proposal. Each element's binding energies are tied to one measured line, so the functionals' agreement on their size shows little, and it's their changes between members that test them. The runs have a frozen core, and on our test molecules r²SCAN's 2p shifts of Al, Si, P and S were on average 6 to 7% larger than all-electron PySCF's, by up to 0.6 eV, and some metals' were off by as large a share or more. A small shift whose initial- and final-state parts nearly cancel can be off by a larger one. A member with unlike atoms of an element gives the sort that its note names. Unless the quantity names an element, that atom can be of another element from one member to the next, as the one that binds comes first. Outside metals each face has its own zero, its vacuum level, so a change of binding energy between faces includes that of their potentials, and spectra wouldn't show it as it stands. Members can differ in their site and coverage, and their own records have the known errors."], "members": [{"member": "NH₃", "note": "1s of surface N bonded to H and Si, and to Si of the species; its sort is unchecked against measurements", "r²SCAN": 1.06, "HSE06": 1.06, "PBEsol": 0.99}, {"member": "N₂H₄", "note": "1s of surface N bonded to H and Si, and to Si of the species; its own record has a doubt; its sort is unchecked against measurements", "r²SCAN": 1.19, "HSE06": 1.19, "PBEsol": 1.13}], "agreement": {"margin": 0.1, "all methods": {"on_each_member's_sign": {"agree": 2, "disagree": 0}, "on_each_pair's_order": {"agree": 1, "disagree": 0}}, "HSE06 against r²SCAN": {"on_each_member's_sign": {"agree": 2, "disagree": 0}, "on_each_pair's_order": {"agree": 1, "disagree": 0}, "mean_difference": 0.0, "mean_absolute_difference_as_percent_of_the_mean_size": 0.0, "mean_absolute_difference_in_changes_between_members_as_percent_of_their_mean_size": 0.0}, "PBEsol against r²SCAN": {"on_each_member's_sign": {"agree": 2, "disagree": 0}, "on_each_pair's_order": {"agree": 1, "disagree": 0}, "mean_difference": -0.065, "mean_absolute_difference_as_percent_of_the_mean_size": 5.8, "mean_absolute_difference_in_changes_between_members_as_percent_of_their_mean_size": 7.7}}}]}